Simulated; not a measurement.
{"formula": "Cu2ZnSnS4", "space_group": "I-42m", "property": "vacancy", "of": {"defect": "Sn vacancy", "ends_as": "Cu on Sn's site beside a vacancy of Cu", "charge": 0}, "method": {"name": "r²SCAN supercell, relaxed in a fixed cell", "program": "dft", "known_error": "In 25 pure metals the vacancy's energy was 0.3 eV from the measured one on average and up to 1.1 eV off, and five vacancies other than O's in compounds with a gap were 0.2 to 1.1 eV too low; no alloy or metallic compound was checked, and of magnetic compounds only two oxides, whose O vacancies were 0.3 and 0.9 eV too high."}, "notes": ["It is in a supercell of 64 atoms that repeats every 10.8 Å.", "In the compound the chemical potential of Sn is at most its element's, and wherever it is lower, the vacancy costs less by as much.", "This functional tends to spread holes that may really be localised, with a distortion and a deep level, and no starting structure was made to localise a single one.", "Only the neutral defect was calculated, though in a crystal with a gap a charged one may cost less.", "The values leave out spin–orbit coupling.", "The remaining notes are on the crystal's structure and ground state.", "r²SCAN puts Cu's and Ag's filled d levels too high, so such a compound's gap is typically 0.6 to 1.1 eV too narrow, and can close."], "caution": "Some of these results are doubtful; see the notes after them.", "structure": {"cell": {"a": 5.404, "c": 10.855}, "sites": [["Cu", "4d", 0, 0.5, 0.25], ["Zn", "2a", 0, 0, 0], ["Sn", "2b", 0, 0, 0.5], ["S", "8i", 0.2424, 0.2424, 0.1328]], "relaxed_in": "r²SCAN", "starting_structure": "a calculated one from the Materials Project"}, "values": {"formation_energy_with_its_atom_put_in_its_element_eV": 2.3, "the_same_with_no_atom_moved_eV": 4.07, "element_as": "grey Sn (space group Fd-3m)", "change_of_net_moment_muB": 0.0}, "ground_state": {"method": "r²SCAN", "program": "dft", "energy_above_hull_meV_per_atom": 5, "magnetic_order": "none"}, "notes_on_the_results": {"notes": ["Relaxing moves the nearest atoms: 4 S by 0.16 Å inwards on average. One Cu atom moves into the empty site and leaves its own, so the defect is an antisite beside a vacancy of Cu. The distances that shorten by 0.4 Å or more, to under 3.6 Å, are 1 Cu–S from 6.00 to 2.28 Å and 2 Cu–S from 4.54 to 2.30 Å.", "The crystal's gap in r²SCAN is 0.33 eV, and the vacancy leaves 4.0 holes in the valence band or near it. Electrons or holes crowd the band of so small a cell, and an estimate of that, 0.13 eV, has been taken off the energy. Even so, the vacancy's energy can lie 0.5 eV from a lone one's.", "A learned potential (PET-OMat) gave DFT its first guess. It also pushed the atoms around this vacancy to look for other minima, and the lowest that it reached in that way led DFT to a higher form. Four further starting structures for DFT had a new bond or two between the vacancy's anions. Those gave no clearly lower form. The potential also relaxed nearby atoms of other elements into the empty site. Only its lowest result was a further starting structure for DFT, with one Cu moved in from 3.8 Å away. That led to the lowest form. No run began with a new bond between the anions around the site that the Cu left, which might lower the form with the moved Cu. A form with the site still empty could persist behind a barrier, which wasn't calculated. Such a search can miss a still lower form. Also relaxed: the same site from its first guess, 1.22 eV higher (its largest move is Zn's 0.16 Å); the same site from a pushed guess, 1.75 eV higher (its largest move is S's 0.92 Å and its shortest new contact is S–S at 2.17 Å); the same site from a starting structure with bonded anions, 2.41 eV higher (its largest move is S's 0.93 Å and its shortest new contact is S–S at 2.17 Å). Part of that comparison is only on the relaxation's coarser k-points."]}, "run_times": {"this_property": ["The learned potential PET-OMat, relaxations of a supercell with a vacancy (63 atoms, 1 defect position): 24 s on 16 vCPUs (Intel Xeon).", "r²SCAN relaxation in a fixed cell, 11 runs (16 k-points): from 43 s (63 atoms, 5 steps) to 2.7 min (63 atoms, spin-polarised, 6 steps) on 16 vCPUs, summing to 16 min.", "r²SCAN single point, 20 runs (63 atoms): from 36 s (16 k-points) to 9.5 min (16 k-points, spin-polarised) on 16 vCPUs, summing to 39 min.", "r²SCAN single point, 4 runs: from 11 s (8 atoms, 128 k-points) to 10 min (63 atoms, 32 k-points) on 4 vCPUs, summing to 20 min.", "Together these used 16 vCPU-hours.", "Its runs, timed or not, include those on the perfect crystal, but not any shared ones behind its element's energy.", "Besides those, the learned potential PET-OMat, relaxations with an atom of another element moved into the empty site: 3 min on 16 vCPUs (Intel Xeon), for 64 vacancies at once."]}}